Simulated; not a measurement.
{"formula": "RbI", "space_group": "Fm-3m", "property": "a first look at the mean thermal expansion and, from orthorhombic up, each axis's", "method": {"name": "quasi-harmonic phonons in a learned potential, starting from the crystal as relaxed in r²SCAN+rVV10", "program": "the learned potential PET-OMat", "settings": {"potential": "PET-OMat"}, "run_in": "PET-OMat", "by_quantity": ["bulk modulus: PET-OMat, Reuss's bound at 300 K, on a structure that the potential relaxed and DFT didn't", "Grüneisen parameter, linear thermal expansion: PET-OMat, quasi-harmonic to first order, on a structure that the potential relaxed and DFT didn't, at 300 K", "heat capacity: PET-OMat, quasi-harmonic to first order, at constant pressure, on a structure that the potential relaxed and DFT didn't, at 300 K"], "in_general": "The potential, not DFT, relaxes the crystal, whose phonons are calculated with it pulled and pushed. Grüneisen's relation gives the expansion, at the volume of 0 K. A potential's phonons can change erratically with strain. Which axis expands most is often wrong. The potential gives the forces and stresses. Our own scripts relax the crystal and take its compliance and force constants by finite differences, phonopy interpolates those, and the scripts sum over the modes.", "caveats": ["This first-order formula was chosen here over the full quasi-harmonic one because it matched measured expansions better, and this crystal may have been among those compared."]}, "notes": ["Thermal expansion, quasi-harmonic to first order, in the learned potential PET-OMat, which learned PBE. The potential itself relaxed the crystal, to 52.54 Å³ per atom, and every value here is for that structure, which DFT didn't relax. The phonons are on a dense mesh, with the crystal pulled and pushed a little. It leaves out electrons, spins, defects, melting and other changes of phase, and any anharmonicity beyond the modes' shift with strain."], "structure": {"cell": {"a": 7.303}, "sites": [["Rb", "4a", 0, 0, 0], ["I", "4b", 0.5, 0.5, 0.5]], "relaxed_in": "r²SCAN+rVV10", "starting_structure": "a measured one from the Crystallography Open Database"}, "values": {"mean_linear_thermal_expansion_at_300_K_by_a_learned_potential_in_10⁻⁶/K": 49.7, "mean_linear_thermal_expansion_from_300_to_1000_K_by_a_learned_potential_in_10⁻⁶/K": null, "mean_Grüneisen_parameter_at_300_K_by_a_learned_potential": 1.73, "thermal_pressure_coefficient_at_300_K_by_a_learned_potential_in_MPa/K": 1.34, "Reuss_bulk_modulus_at_300_K_by_a_learned_potential_in_GPa": "7.5 (and 9.3 at 0 K without vibrations)", "heat_capacity_at_constant_pressure_at_300_K_by_a_learned_potential_in_J/(K·mol_of_atoms)": 26.7, "thermal_expansion_along_a_at_300_K_by_a_learned_potential_in_10⁻⁶/K": 49.7, "thermal_expansion_along_b_at_300_K_by_a_learned_potential_in_10⁻⁶/K": 49.7, "thermal_expansion_along_c_at_300_K_by_a_learned_potential_in_10⁻⁶/K": 49.7}, "notes_on_the_results": {"notes": ["At 300 K the mean linear coefficient is 49.7 × 10⁻⁶/K. The mean coefficient is 47.1 at 100 K and 49.3 at 200 K. By 400 K its mean length has changed by over 1.7%, beyond which this first-order theory isn't trusted. At face value, and if the crystal stays solid, it gives an average of 49.9 from 300 to 1000 K, which isn't counted as a result. The modes and the stiffness are kept as at 0 K, so a real crystal's coefficient usually rises further when hot.", "At 300 K the coefficient is the mean Grüneisen parameter, 1.73, times the heat capacity, 0.78 J/(K cm³), over three times the bulk modulus, 9.0 GPa by Reuss's bound, all at the volume that zero-point motion gives at 0 K. The first two multiply to the thermal pressure coefficient, by which the pressure rises at fixed volume: 1.34 MPa/K.", "The lowest third of the modes, at 32 cm⁻¹ on average and with 65% of their kinetic energy on I, have a Grüneisen parameter of 0.76, and add 7.4 × 10⁻⁶/K to the mean coefficient. For the middle third (53 cm⁻¹, 54% on I) those are 2.07 and 19.8, and for the highest (69 cm⁻¹, 69% on Rb) 2.35 and 22.5.", "Zero-point motion changes the static crystal's volume by +0.61%, and warming to 300 K by a further +3.99%. That takes the bulk modulus from the static crystal's 9.3 GPa to 7.5. The heat capacity at 300 K is 24.8 J/(K·mol of atoms) at constant volume, and 26.7 at constant pressure."]}, "run_times": {"this_calculation": ["The learned potential PET-OMat, relaxation (2 atoms): 10 s on 4 vCPUs (AMD EPYC).", "The learned potential PET-OMat, relaxation, and quasi-harmonic phonons in supercells (2-atom unit cell): 16 s on 4 vCPUs (AMD EPYC).", "Together these used 1.7 vCPU-minutes."]}}